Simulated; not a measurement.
{"formula": "YbRhIn5", "space_group": "P4/mmm", "property": "Bader charges", "method": {"name": "r²SCAN, with Bader's analysis of the density", "program": "our DFT code", "known_error": "In our tests on over 100 crystals, our DFT code's and VASP's mean charges of an element differed by 0.01 e in the median, and by about 0.3 e at most, in perchlorates, where our DFT code's match a calculation with all the electrons."}, "notes": ["Sites are numbered by element in the order of the structure's list, and are given only where an element's atoms differ by 0.05 e or more.", "A Bader charge is not an oxidation state: in a salt it's usually smaller, and in an alloy it also counts how the atoms share the space.", "Our own script averages the atoms' charges, and gives any maximum of the density on a bond between two like atoms of a non-metal or metalloid to those atoms.", "Electrons between the atoms, as in an electride, count as an atom's unless the density has a maximum there.", "The values leave out spin–orbit coupling.", "The remaining notes are on the crystal's structure and ground state.", "r²SCAN binds trivalent Yb too weakly, by about 0.6 eV for each Yb atom beyond its usual error, and divalent YbCl₂ by 0.4, in our tests against measurement. It also puts Yb's filled 4f levels too high, which narrows the gap of a compound of divalent Yb or closes it."], "structure": {"cell": {"a": 4.619, "c": 7.457}, "sites": [["Yb", "1a", 0, 0, 0], ["Rh", "1b", 0, 0, 0.5], ["In", "1c", 0.5, 0.5, 0], ["In", "4i", 0, 0.5, 0.3003]], "relaxed_in": "r²SCAN", "starting_structure": "a measured one from the Crystallography Open Database"}, "values": {"mean_charges_e": {"Yb": 1.27, "Rh": -1.0, "In": -0.05}, "charges_of_unlike_sites_e": {"In1": -0.48, "In2": 0.05}, "mean_basin_volumes_Å3": {"Yb": 16.9, "Rh": 21.6, "In": 24.1}}, "ground_state": {"method": "r²SCAN", "program": "our DFT code", "energy_above_hull_meV_per_atom": 0, "magnetic_order": "none"}, "notes_on_the_results": {"notes": ["The remaining notes are on the crystal's structure and ground state.", "Spin–orbit coupling takes the ground state's density of states at the Fermi level from 0.37 to 0.51 per eV per atom."]}, "run_times": {"this_property": ["Our DFT code, r²SCAN single point with Bader charges (7 atoms, 576 k-points): 22 s on 4 vCPUs (AMD EPYC)."]}}